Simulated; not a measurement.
{"formula": "AgScP2Se6", "space_group": "P-31c", "property": "point defect", "of": {"defect": "Sc vacancy"}, "method": {"name": "HSE06 supercell at one k-point, with the atoms held where r²SCAN+rVV10 left them after a search in PBEsol, and corrected for its size", "program": "VASP 6.6.1, with our DFT code for the band gap and the permittivities, and pydefect 0.10.1 for the correction", "known_error": "This sort of defect wasn't checked systematically, but donors' levels deeper than 0.1 eV were 0.3 eV from measured ones on average, and anion vacancies' 0.5 eV."}, "notes": ["Charges from +3 to −3 were calculated, in a supercell of 60 atoms whose images lie 11.2 Å apart. There, at one mean-value k-point, away from Γ, VASP relaxed 21 defect structures with PBEsol, and then, with r²SCAN+rVV10, the best at each charge that the defect held. A relaxation stops, often at its first step in the second functional, once it is predicted to gain under 4 meV more in the first or 8 meV in the second, and that gain is counted. One that runs out of steps may have up to 50 meV left. The size correction (after Kumagai and Oba) uses a static permittivity of 6.2 to 14.7 by axis.", "Each charge's spin was chosen at a k-point that splits degenerate levels, and in PBEsol unless another came close there, so a higher one may be the true one.", "The remaining notes are on the crystal's structure and ground state.", "r²SCAN+rVV10 puts Cu's and Ag's filled d levels too high, so such a compound's gap is typically 0.6 to 1.1 eV too narrow, and can close."], "caution": "Some of these results are doubtful; see the notes after them.", "structure": {"cell": {"a": 6.465, "c": 13.42}, "sites": [["Ag", "2c", "1/3", "2/3", 0.25], ["Sc", "2a", 0, 0, 0.25], ["P", "4f", "1/3", "2/3", 0.6668], ["Se", "12i", 0.0212, 0.3308, 0.6194]], "relaxed_in": "r²SCAN+rVV10", "starting_structure": "a calculated one from the Materials Project"}, "values": {"host_band_gap_eV": 2.39, "stable_charges": [0, -1, -2, -3], "further_charges_may_be_stable": true, "transition_levels": [{"charges": "0/-1", "above_valence_band_eV": 0.61, "below_conduction_band_eV": 1.78}, {"charges": "-1/-2", "above_valence_band_eV": 1.1, "below_conduction_band_eV": 1.29}, {"charges": "-2/-3", "above_valence_band_eV": 1.49, "below_conduction_band_eV": 0.89}]}, "ground_state": {"method": "r²SCAN+rVV10", "program": "our DFT code", "energy_above_hull_meV_per_atom": 0, "magnetic_order": "none"}, "notes_on_the_results": {"notes": ["VASP then ran HSE06 on five of the defect's structures and on the perfect cell, with the atoms held. Those are the states that were stable in r²SCAN or might become so, and the hybrid hasn't tested any other charge. The valence-band top is the perfect cell's highest level, moved by r²SCAN's step from its k-point to the true top, and the gap of 2.4 eV is HSE06's by our DFT code.", "As the Fermi level rises through the gap, the defect's charge goes from 0 to −1, then −2, then −3. (0/−1) lies 0.61 eV above the valence-band top and 1.78 eV below the conduction-band bottom. (−1/−2) lies 1.10 eV above the valence-band top and 1.29 eV below the conduction-band bottom. (−2/−3) lies 1.49 eV above the valence-band top and 0.89 eV below the conduction-band bottom. No positive state was found to be stable in the gap (though the crossing (+1/0) lies only 0.05 eV inside the valence band).", "Counting from the valence-band top, the study from r²SCAN+rVV10's energies, in the same gap, has (0/−1) at 0.02 eV; (−1/−2) at 0.83 eV; (−2/−3) at 1.56 eV. Not all of that study's levels are settled.", "At a charge of 0, with three unpaired electrons, its 6 nearest Se (at first 2.72 Å away) move about 0.05 Å outwards. At a charge of −1, with two unpaired electrons, its 6 nearest Se (at first 2.72 Å away) move by under 0.05 Å on average. At a charge of −2, with one unpaired electron and 89% of the atoms' spin on one Ag and six Se, its 6 nearest Se (at first 2.72 Å away) move by under 0.05 Å on average. At a charge of −3, its 6 nearest Se (at first 2.72 Å away) move by under 0.05 Å on average.", "At a charge of 0 a carrier has a wide orbital, which in so small a cell gains up to 0.09 eV too much by exchange with itself, so it may be bound that much less.", "The study in r²SCAN has these doubts, which the hybrid hasn't tested. Two or more of the vacancy's holes can bond the anions around it in many ways, and the search began from few of those. In our tests on cations' vacancies a wider one lowered some states by over 1 eV, and changed the stable charges of 25 of 38, mostly by adding a positive one low in the gap. So at the charges that hold that many holes the energy may be too high, and a stable charge or a level may be missing or wrong."]}, "run_times": {"this_property": ["Our DFT code, r²SCAN single point, 2 runs (20 atoms): 22 s (32 k-points) and 36 s (108 k-points) on 4 vCPUs (AMD EPYC).", "Our DFT code, r²SCAN single point with band energies, 3 runs (20 atoms, 32 k-points): from 12 s (bands at 40 k-points) to 18 s (bands at 45 k-points) on 16 vCPUs (AMD EPYC), summing to 43 s.", "Our DFT code, r²SCAN single point with band energies (20 atoms, 48 k-points, bands at 4 k-points): 37 s on 4 vCPUs (AMD EPYC).", "Our DFT code, HSE06 single point with band energies (20 atoms, 32 k-points, bands at 3 k-points): 3.2 min on 16 vCPUs (AMD EPYC).", "Our DFT code, r²SCAN DFPT Γ-point phonons, permittivity and Born charges with their ground state (20 atoms, 48 k-points, further k-points of its own for the field's response): 2.1 min on 16 vCPUs (AMD EPYC).", "pydefect, finite-size charge corrections, 26 runs: 2 to 3 s each on 4 vCPUs, summing to 61 s.", "Its runs, timed or not, include those on the perfect crystal, and the semilocal search for the defect's structures."]}}